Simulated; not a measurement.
{"formula": "RbTiO(AsO4)", "space_group": "Pna2_1", "property": "the electronic and static permittivities, Born charges and optical vibrations at Γ", "method": {"name": "the dielectric response, starting from the crystal as relaxed in r²SCAN0", "program": "our DFT code", "run_in": "r²SCAN0", "as_run": ["Our DFT code calculated the response to a field and the vibrations at Γ by perturbation theory in r²SCAN0, for the relaxed crystal. The force constants come from a coarser k-mesh than usual, and are corrected by the change that r²SCAN shows between the two."], "by_quantity": ["birefringence: r²SCAN0, of the electrons alone, at long wavelengths; in size", "refractive index: r²SCAN0, of the electrons alone, at long wavelengths"], "in_general": "Perturbation theory gives the electronic permittivity and, except in most magnets, the Born charges. Where it can't take the ground state's functional, another stands in. Harmonic vibrations give the ions' part. Against measurements, r²SCAN's electronic permittivity was typically 5% off (HSE06's 2%), at worst 31% high or 66% low, and the top frequency 3%. Across 120 crystals, r²SCAN's static permittivity was typically 4% off below 20, and 21% above. Our DFT code gives the electrons' response and force constants. A repeat uses VASP. Our own scripts take slopes where runs give only forces or Berry phases, impose symmetry and sum rules, find the modes, and apply Gonze and Lee's formulas."}, "notes": ["Our DFT code calculated the response to a field and the vibrations at Γ by perturbation theory in r²SCAN0, for the relaxed crystal. The force constants come from a coarser k-mesh than usual, and are corrected by the change that r²SCAN shows between the two."], "structure": {"cell": {"a": 13.189, "b": 6.653, "c": 10.691}, "sites": [["Rb", "4a", 0.1094, 0.1922, 0], ["Rb", "4a", 0.118, 0.7823, 0.2476], ["Ti", "4a", 0.1283, 0.5043, 0.5686], ["Ti", "4a", 0.2477, 0.7656, 0.8193], ["As", "4a", 0.0003, 0.3313, 0.3136], ["As", "4a", 0.18, 0.0062, 0.5609], ["O", "4a", 0.0112, 0.537, 0.6809], ["O", "4a", 0.0133, 0.491, 0.4307], ["O", "4a", 0.1004, 0.8194, 0.8348], ["O", "4a", 0.1044, 0.19, 0.293], ["O", "4a", 0.1084, 0.2058, 0.5928], ["O", "4a", 0.1103, 0.805, 0.5256], ["O", "4a", 0.218, 0.5613, 0.6828], ["O", "4a", 0.2182, 0.4496, 0.4334], ["O", "4a", 0.2421, 0.5446, 0.9387], ["O", "4a", 0.243, 0.4606, 0.1818]], "relaxed_in": "r²SCAN0", "starting_structure": "a measured one from the Crystallography Open Database"}, "values": {"electronic_permittivity": 3.17, "static_permittivity": 15.6, "refractive_index": 1.78, "birefringence": 0.079, "lowest_optical_vibration_at_Γ_in_cm⁻¹": 44, "highest_vibration_at_Γ_without_the_longitudinal_shift_in_cm⁻¹": 987, "highest_vibration_at_Γ_with_the_longitudinal_shift_in_cm⁻¹": 989}, "notes_on_the_results": {"notes": ["Electronic permittivity ε∞, with the ions held: 3.06 along a, 3.10 along b and 3.34 along c, with a mean of 3.17. Well below the gap and above the vibrations, the mean gives a refractive index of 1.780, and the birefringence is 0.079.", "Born charges in e, as means over directions, with their range over an element's sites: Rb +1.27, Ti +5.49 to +5.78, As +3.84 to +3.90, O −2.74 to −1.93.", "Static permittivity, with the ions free and the cell held: 11.4 along a, 13.3 along b and 22.2 along c, with a mean of 15.6. Of the 12.5 that the ions add to the mean, 0.85 comes from the vibration at 236 cm⁻¹ (kinetic energy 56% O, 30% Ti and 12% As). The lowest vibration that adds 0.1 or more is at 44 cm⁻¹ (41% Rb, 31% O, 14% Ti and 14% As), and adds 0.27. The polar vibrations' mean frequency, weighted by what each adds and taken over inverse squares, is 139 cm⁻¹.", "Optical vibrations at Γ, without the longitudinal shift, run from 44 to 987 cm⁻¹, and number 189. The lowest one's kinetic energy is 41% Rb, 31% O, 14% Ti and 14% As, and the highest one's 85% O and 11% As. With the field that a long polar wave brings, the highest frequency in any direction is 989 cm⁻¹."]}, "run_times": {"this_calculation": ["Our DFT code, r²SCAN0 DFPT Γ-point phonons with their ground state (64 atoms, 4 k-points): 4.4 h on 32 vCPUs (AMD EPYC).", "Our DFT code, r²SCAN DFPT Γ-point phonons with their ground state, 2 runs (64 atoms): 2.5 min (4 k-points) and 8.1 min (12 k-points) on 16 vCPUs (AMD EPYC).", "Our DFT code, r²SCAN0 single point (64 atoms, 4 k-points): 71 s on 16 vCPUs (AMD EPYC).", "Our DFT code, r²SCAN0 DFPT permittivity and Born charges with their ground state (64 atoms, 4 k-points): 14 min on 32 vCPUs (AMD EPYC).", "Together these used 153 vCPU-hours."]}}